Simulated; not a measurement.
{"formula": "Ba2EuNpO6", "space_group": "P-1", "property": "Mössbauer parameters", "of": {"nucleus": "151Eu"}, "method": {"name": "r²SCAN", "program": "dft", "known_error": "In our tests its isomer shifts missed 26 measured ones by 1.3 mm/s on average, of a range of 14."}, "notes": ["The parameters are for atoms at rest. Velocities are for the γ ray of 21.54 keV. They are calculated without the U, on the structure and in the magnetic order that r²SCAN+U gave. The coupling is eQVzz, for the ground level's tabulated quadrupole moment Q of +903 mb (Stone, IAEA, INDC(NDS)-0833, 2021). A site's number counts its element's sites in the structure's order.", "The isomer shift is against EuF₃, from the density at the nucleus by a straight line that is fitted to the measured shifts of 26 sites. It spreads the shifts of Eu(II) about half as widely again as they are measured. For Eu(III) it has held only in oxides and a fluoride. Beside Cl and Br, r²SCAN left that ion partly divalent, and its shift 4 mm/s too low. We haven't compared this nucleus's calculated couplings with measured ones.", "Spin–orbit coupling is left out, which can move the gradients at and beside Eu and Np. In our tests it moved some heavy elements' by next to nothing, and Bi's in Bi₂Se₃ by over half.", "The gradients are those of the magnetic state, whose order, uneven filling of the orbitals or slight distortion can give a site a gradient or an asymmetry that the structure's symmetry forbids.", "In a metal, Eu that is really trivalent or of intermediate valence can come out too nearly divalent, with a shift that is several mm/s too low.", "The remaining notes are on the crystal's structure and ground state.", "r²SCAN can make the volume of a compound of divalent Eu 5% too small. It also binds trivalent Eu too weakly, by about 0.6 eV for each Eu atom beyond its usual error, in our test against measurement.", "The ground state's moments on neptunium are the spins alone, without the orbital moments that spin–orbit coupling brings. The real moments on neptunium, and their order, may be quite different, or they may vanish.", "r²SCAN+U can choose the wrong magnetic order, or give one to a crystal that really has none.", "With a U, an order of the f orbitals can distort a crystal far more than it really does."], "caution": "The crystal's structure or ground state is in some doubt; see the notes after the results.", "values": {"sites": {"Eu1": {"isomer_shift_mm_per_s": -4.5, "quadrupole_coupling_mm_per_s": null}, "Eu2": {"isomer_shift_mm_per_s": -3.6, "quadrupole_coupling_mm_per_s": null}}, "mean_isomer_shift_mm_per_s": -4.0}, "structure": {"cell": {"a": 6.201, "b": 6.226, "c": 8.763, "alpha": 90.4, "beta": 90.12, "gamma": 90.03}, "sites": [["Ba", "2i", 0.0226, 0.5034, 0.2537], ["Ba", "2i", 0.4747, 0.0067, 0.7461], ["Eu", "1a", 0, 0, 0], ["Eu", "1h", 0.5, 0.5, 0.5], ["Np", "1b", 0, 0, 0.5], ["Np", "1e", 0.5, 0.5, 0], ["O", "2i", 0.0239, 0.9201, 0.7398], ["O", "2i", 0.204, 0.2727, 0.5361], ["O", "2i", 0.2407, 0.295, 0.9571], ["O", "2i", 0.2739, 0.7961, 0.457], ["O", "2i", 0.2927, 0.7555, 0.0404], ["O", "2i", 0.4853, 0.4246, 0.231]], "relaxed_in": "r²SCAN+U (U = 1 eV on Np)", "starting_structure": "a guess, made by putting other elements into another crystal's structure, and relaxing or resizing it with learned potentials"}, "ground_state": {"method": "r²SCAN+U", "program": "dft", "energy_above_hull_meV_per_atom": 0, "magnetic_order": "ferrimagnetic", "kind_of_order_is_decided_in_this_method": false}, "notes_on_the_results": {"notes": ["At Eu1 the calculation gives a quadrupole coupling eQVzz of −6.49 mm/s, from Vzz = −5.16 towards a neighbouring O and η = 0.96, with Vzz in 10²¹ V/m².", "At Eu2 the calculation gives a quadrupole coupling eQVzz of +7.64 mm/s, from Vzz = +6.08 towards a neighbouring O and η = 0.42, with Vzz in 10²¹ V/m².", "No quadrupole coupling is given as a value, since the f shell isn't half full, and this calculation can't be relied on for which of its orbitals are filled.", "No hyperfine field is given, since in our tests at Eu and Gd its contact part was 3 to 8 times the whole measured field.", "The remaining notes are on the crystal's structure and ground state.", "The crystal's relaxation began in space group P2_1/c with 20 atoms in the primitive cell, and didn't keep that symmetry.", "One structure of this formula that might lie lower, Ba₂EuNpO₆ (structure by analogy, space group P2_1/c, with 20 atoms in its primitive cell), went uncalculated, so the energy above the hull may be too low.", "Its Eu has a moment of about 6 μB, which marks it as trivalent, or nearly so. The real trivalent ion has no moment in its ground state, since its orbital moment, which is left out here, cancels its spin. r²SCAN+U also puts its one empty majority-spin 4f level at or just above the Fermi level, which closes any real gap or makes it far too narrow.", "The magnetic order is undecided, since the lowest states are too close to rank with confidence.", "The electrons with a U may settle in several states, and this is the lowest that a search found in this cell.", "r²SCAN puts europium's filled 4f states too high, which often closes a gap, and then makes its magnetic order unreliable. In that functional the crystal's electrons nearly fill whole bands, so the real one may well be a semiconductor."]}, "run_times": {"this_property": ["r²SCAN single point (20 atoms, 36 k-points, spin-polarised): 3.2 min on 16 vCPUs (Intel Xeon).", "r²SCAN single point (20 atoms, 256 k-points, spin-polarised): 9.3 min on 32 vCPUs (AMD EPYC).", "r²SCAN single point, with its SCF unconverged (20 atoms, 256 k-points, spin-polarised): 12 min on 16 vCPUs (Intel Xeon).", "r²SCAN single point with electric field gradients, with its SCF unconverged (20 atoms, 540 k-points, spin-polarised): 17 min on 16 vCPUs (Intel Xeon).", "r²SCAN single point with electric field gradients (20 atoms, 540 k-points, spin-polarised): 8.1 min on 32 vCPUs (Intel Xeon).", "r²SCAN single point with electric field gradients (20 atoms, 256 k-points, spin-polarised): 9.9 min on 16 vCPUs (Intel Xeon).", "Together these used 20 vCPU-hours."]}}